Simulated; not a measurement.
{"material": "amorphous Fe₅₅Y₂₀B₁₃Si₁₂", "nominal_atomic_percent": {"B": 13.0, "Fe": 55.0, "Si": 12.0, "Y": 20.0}, "how_its_cells_were_made": "The learned potential PET-OMat-S 1.0 cooled 4 melts of about 100 atoms (starting temperature 3100 to 3500 K) at 86 to 96 K/ps, with its pressure corrected to DFT's, to 45% of their starting temperature, and then to 300 K in a few ps. VASP, in r²SCAN at one k-point, with collinear spin from a ferromagnetic start, then relaxed each glass's atoms and volume at 0 K. So fast a quench leaves more disorder than a real glass has, and the composition may really crystallise or unmix.", "cell": "Number 3 of 4. One cell's values scatter about the glass's.", "atoms_in_the_cell": {"B": 13, "Fe": 54, "Si": 12, "Y": 19}, "structure": {"method": "A learned potential's quench, relaxed in r²SCAN by VASP.", "cubic_cell_side_angstrom": 11.245, "positions_angstrom": {"B": [[8.06, 6.16, 10.78], [9.85, 11.1, 6.47], [1.28, 1.31, 1.71], [1.68, 8.54, 1.74], [2.56, 0.8, 9.16], [6.48, 2.61, 9.49], [3.94, 7.34, 3.84], [1.09, 11.24, 9.6], [4.35, 1.73, 0.7], [0.01, 8.68, 0.85], [0.25, 9.22, 7.38], [10.12, 3.32, 2.39], [2.26, 9.87, 2.68]], "Fe": [[4.29, 7.34, 5.96], [2.55, 5.92, 5.23], [10.59, 10.81, 8.42], [7.66, 7.14, 1.37], [9.85, 7.04, 0.39], [10.29, 0.87, 4.71], [4.95, 5.68, 4.23], [6.39, 2.6, 0.3], [5.95, 0.12, 0.33], [1.97, 8.02, 3.9], [5.2, 6.48, 1.92], [0.12, 6.41, 4.5], [4.88, 8.52, 9.44], [6.05, 6.76, 10.72], [1.5, 7.89, 6.4], [6.72, 6.06, 5.82], [8.05, 10.85, 7.62], [0.57, 5.65, 0.12], [10.34, 1.37, 2.25], [8.02, 3.23, 2.51], [2.29, 1.87, 10.95], [11.02, 9.74, 10.47], [4.01, 10.99, 8.18], [0.44, 1.85, 9.09], [6.26, 1.44, 7.74], [5.54, 6.3, 8.4], [6.28, 0.17, 4.96], [6.99, 4.9, 1.02], [8.05, 1.01, 3.71], [7.21, 5.42, 3.36], [5.79, 3.89, 8.02], [10.95, 3.97, 8.16], [0.03, 0.76, 0.05], [3.79, 7.4, 0.09], [2.96, 2.61, 2.11], [1.48, 7.82, 10.99], [5.2, 4.02, 2.43], [8.1, 3.09, 7.89], [5.65, 1.66, 2.51], [3.8, 8.6, 2.22], [1.61, 9.31, 8.86], [0.54, 10.44, 1.78], [3.43, 0.32, 2.25], [0.7, 3.29, 1.19], [9.46, 9.04, 7.3], [8.31, 10.23, 5.21], [11.24, 7.52, 2.42], [10.33, 5.27, 2.29], [1.43, 0.4, 3.61], [9.13, 7.06, 3.35], [8.23, 1.38, 6.12], [5.74, 10.63, 2.61], [4.68, 1.48, 9.85], [3.65, 1.57, 4.28]], "Si": [[4.48, 0.94, 6.34], [0.64, 5.39, 6.58], [5.79, 8.81, 0.87], [8.69, 7.52, 5.65], [7.88, 1.18, 1.41], [1.27, 3.89, 10.01], [3.53, 3.88, 4.21], [6.02, 10.76, 9.26], [4.53, 5.12, 6.5], [10.26, 1.92, 7.17], [6.85, 4.59, 9.99], [3.43, 8.9, 7.48]], "Y": [[2.95, 2.99, 7.68], [0.84, 3.18, 4.3], [9.56, 3.91, 10.94], [8.95, 9.82, 1.84], [8.58, 0.93, 9.92], [9.28, 4.27, 5.2], [6.18, 3.12, 5.17], [6.48, 8.23, 3.79], [3.12, 10.3, 11.09], [2.35, 5.74, 2.27], [1.48, 0.2, 6.67], [3.77, 9.93, 4.78], [6.33, 8.91, 7.0], [8.33, 5.98, 8.1], [10.97, 7.12, 8.92], [10.88, 9.35, 4.63], [2.74, 6.3, 8.61], [8.01, 8.82, 10.0], [4.1, 4.32, 10.98]]}}, "density": {"method": "The volume that VASP's r²SCAN gave after the learned potential's quench.", "known_error": "Against 31 measured amorphous metals it was 3% high on average, and its root-mean-square error in a change was 9%.", "g_per_cm3": 6.05}}